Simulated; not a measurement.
{"formula": "Ca2Si", "space_group": "Pnma", "property": "effective masses", "method": {"name": "r²SCAN without spin–orbit coupling or phonons, as the bare bands' conductivity masses, averaged over each edge's carriers at 300 K", "program": "The DFT code and BoltzTraP2 26.3.1", "known_error": "In our tests against HSE06 with spin–orbit coupling, r²SCAN's mean masses were 8% off for the electrons of 12 semiconductors and 13% off for the holes of nine, which were mostly too light."}, "notes": ["A carrier's mass is the harmonic mean over directions.", "The distance to the next band is the least at one k-point, among the states within 0.1 eV of the edge."], "structure": {"cell": {"a": 7.617, "b": 4.815, "c": 9.011}, "sites": [["Ca", "4c", 0.0192, 0.25, 0.1776], ["Ca", "4c", 0.1538, 0.25, 0.575], ["Si", "4c", 0.2533, 0.25, 0.8957]], "relaxed_in": "r²SCAN", "starting_structure": "a calculated one from the Materials Project"}, "values": {"electron_mass_mₑ": 0.3, "electron_masses_by_direction_mₑ": {"along b": 0.14, "along a": 0.65, "along c": 0.73}, "electron_density_of_states_mass_mₑ": 0.39, "effective_density_of_conduction_states_at_300_K_per_cm3": 6.2e+18, "conduction_bottom_at": "Γ", "distance_to_the_next_conduction_band_eV": 0.64, "hole_mass_mₑ": 0.56, "hole_masses_by_direction_mₑ": {"along a": 0.23, "along c": 1.8, "along b": 2.0}, "hole_density_of_states_mass_mₑ": 0.9, "effective_density_of_valence_states_at_300_K_per_cm3": 2.1e+19, "valence_top_at": "Γ", "distance_to_the_next_valence_band_eV": 0.3}, "ground_state": {"method": "r²SCAN", "program": "dft", "energy_above_hull_meV_per_atom": 0, "magnetic_order": "none"}, "notes_on_the_results": {"notes": ["The remaining notes are on the crystal's structure and ground state.", "At its size, the gap in r²SCAN is typically 20 to 40% too narrow, by our tests, and can be under half the real one."]}, "run_times": {"this_property": ["r²SCAN single point with band energies (12 atoms, 72 k-points, bands at 40 k-points): 13 s on 4 vCPUs (AMD EPYC).", "r²SCAN single point with band energies, 5 runs (12 atoms, 72 k-points): from 9 s (bands at 250 k-points) to 34 s (bands at 167 k-points) on 16 vCPUs, summing to 1.7 min.", "BoltzTraP2, band interpolation and Boltzmann transport (12 atoms, 8 bands, 674 irreducible k-points): 15 s on 4 vCPUs (Intel Xeon).", "Together these used 29 vCPU-minutes."]}}